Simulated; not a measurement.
{"formula": "Y6SnSe4", "space_group": "Cmcm", "property": "electric field gradients and quadrupole couplings", "method": {"name": "r²SCAN+rVV10", "program": "dft", "known_error": "In our tests on 74 crystals, none a known magnet or with a U, 83 quadrupole couplings lay typically 10% from the measured ones, but small ones can be far off, and in four salts with nearly degenerate d orbitals Fe's Mössbauer splittings were mostly 1.6 to 3 times too large."}, "notes": ["The gradients are for atoms at rest. Vzz is the tensor's principal value of largest size. A site's number counts its element's sites in the structure's order.", "Spin–orbit coupling is left out, which can move the gradients at and beside Sn. In our tests it moved some heavy elements' by next to nothing, and Bi's in Bi₂Se₃ by over half.", "The gradients are those of the magnetic state, whose order, uneven filling of the orbitals or slight distortion can give a site a gradient or an asymmetry that the structure's symmetry forbids. Where it makes a site's atoms differ, the largest is given."], "caution": "Some of these results are doubtful; see the notes after them.", "values": {"sites": {"Y1": {"Vzz_1e21_V_per_m2": -3.31, "asymmetry": 0.09}, "Y2": {"Vzz_1e21_V_per_m2": -2.97, "asymmetry": 0.6}, "Y3": {"Vzz_1e21_V_per_m2": 1.18, "asymmetry": 0.11}, "Y4": {"Vzz_1e21_V_per_m2": -1.12, "asymmetry": 0.67}, "Sn": {"Vzz_1e21_V_per_m2": -10.6, "asymmetry": 0.55}, "Se1": {"Vzz_1e21_V_per_m2": -3.49, "asymmetry": 0.43, "Vzz_axis": "along c"}, "Se2": {"Vzz_1e21_V_per_m2": -1.32, "asymmetry": 0.13, "Vzz_axis": "along b"}}}, "structure": {"cell": {"a": 4.124, "b": 13.2, "c": 20.532}, "sites": [["Y", "4a", 0, 0, 0], ["Y", "4c", 0, 0.1614, 0.25], ["Y", "8f", 0, 0.2667, 0.5959], ["Y", "8f", 0, 0.4516, 0.1639], ["Sn", "4c", 0, 0.8322, 0.25], ["Se", "8f", 0, 0.0894, 0.1229], ["Se", "8f", 0, 0.3588, 0.0369]], "relaxed_in": "r²SCAN+rVV10", "starting_structure": "a calculated one from the Alexandria database"}, "ground_state": {"method": "r²SCAN+rVV10", "program": "dft", "energy_above_hull_meV_per_atom": 8, "magnetic_order": "ferromagnetic", "kind_of_order_is_decided_in_this_method": false}, "notes_on_the_results": {"notes": ["By Löwdin's projections, Se1's p orbital along the axis of Vzz holds 1.56 electrons, and the two across it 1.54 each on average; Se2's p orbital along the axis of Vzz holds 1.57 electrons, and the two across it 1.56 each on average. These counts move charge from anions to cations, so they compare only between sites with like neighbours, and to about 0.03 electron. In our tests an imbalance of under 0.2 electron followed the gradient poorly.", "At Y1, Y2, Y3, Y4 and Sn, a coarser mesh of k-points may change the gradient by up to a quarter, or by 0.04 × 10²¹ V/m² where it is small.", "The remaining notes are on the crystal's structure and ground state.", "The magnetic order is undecided, since the lowest states are too close to rank with confidence. DFT often gives a metal weak moments that the real one lacks, so this one's may not be real."]}, "run_times": {"this_property": ["r²SCAN+rVV10 single point with electric field gradients, 2 runs (22 atoms, spin-polarised): 79 s (160 k-points) and 3.4 min (384 k-points) on 16 vCPUs.", "r²SCAN+rVV10 single point (22 atoms, 160 k-points, spin-polarised): 2.7 min on 16 vCPUs (AMD EPYC).", "Together these used 2.0 vCPU-hours."]}}